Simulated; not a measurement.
{"formula": "PtAu4Zn5", "space_group": "P4/mmm", "property": "electric field gradients and quadrupole couplings", "method": {"name": "r²SCAN", "program": "dft", "known_error": "These runs use's own PAW data, which differ from the ground state's."}, "notes": ["The gradients are for atoms at rest. Vzz is the tensor's principal value of largest size. A coupling is the size of eQVzz/h, for the isotope's tabulated quadrupole moment Q (Stone, IAEA, INDC(NDS)-0833, 2021). A site's number counts its element's sites in the structure's order.", "Spin–orbit coupling is left out, which can move the gradients at and beside Pt and Au. In our tests it moved some heavy elements' by next to nothing, and Bi's in Bi₂Se₃ by over half.", "We haven't compared a gradient at Pt with measurement, so the known error doesn't cover it."], "caution": "Some of these results are doubtful; see the notes after them.", "values": {"sites": {"Pt": {"Vzz_1e21_V_per_m2": 6.47, "asymmetry": 0.0}, "Au1": {"Vzz_1e21_V_per_m2": 4.23, "asymmetry": 0.0, "Vzz_axis": "along c", "isotope": "197Au", "quadrupole_coupling_size_MHz": 55.9, "highest_NQR_line_MHz": 28.0}, "Au2": {"Vzz_1e21_V_per_m2": 6.24, "asymmetry": 0.0, "Vzz_axis": "along c", "isotope": "197Au", "quadrupole_coupling_size_MHz": 82.6, "highest_NQR_line_MHz": 41.3}, "Zn1": {"Vzz_1e21_V_per_m2": 0.18, "asymmetry": 0.0, "isotope": "67Zn", "quadrupole_coupling_size_MHz": 0.537, "highest_NQR_line_MHz": 0.161}, "Zn2": {"Vzz_1e21_V_per_m2": 0.19, "asymmetry": 0.0, "isotope": "67Zn", "quadrupole_coupling_size_MHz": 0.572, "highest_NQR_line_MHz": 0.172}, "Zn3": {"Vzz_1e21_V_per_m2": -0.4, "asymmetry": 0.0, "isotope": "67Zn", "quadrupole_coupling_size_MHz": 1.17, "highest_NQR_line_MHz": 0.352}}}, "structure": {"cell": {"a": 3.039, "c": 16.608}, "sites": [["Pt", "1a", 0, 0, 0], ["Au", "2g", 0, 0, 0.1956], ["Au", "2g", 0, 0, 0.3989], ["Zn", "1d", 0.5, 0.5, 0.5], ["Zn", "2h", 0.5, 0.5, 0.0925], ["Zn", "2h", 0.5, 0.5, 0.2968]], "relaxed_in": "r²SCAN", "starting_structure": "a calculated one from the Alexandria database"}, "ground_state": {"method": "r²SCAN", "program": "dft", "energy_above_hull_meV_per_atom": 21, "magnetic_order": "none"}, "notes_on_the_results": {"notes": ["By Löwdin's projections in the DFT code, Au1's d orbitals hold 9.79 electrons, and dxy + dx²−y² − (dxz + dyz)/2 − dz² is 0.00, with z along the axis of Vzz; Au2's d orbitals hold 9.79 electrons, and dxy + dx²−y² − (dxz + dyz)/2 − dz² is 0.00, with z along the axis of Vzz. These counts move charge from anions to cations, so they compare only between sites with like neighbours, and to about 0.03 electron. A positive imbalance makes Vzz more positive, but uneven p orbitals, which aren't counted, often outweigh it.", "The gradient at Pt is what is left of large parts that cancel.", "The gradient at Au1 and Au2 is less sure than the known error says. Those of linear gold(I) were 11 to 38% too small, and those of square-planar gold(III) up to 1.9 mm/s off, most of all where the measured one is near zero.", "At Pt, Zn1, Zn2 and Zn3, a coarser mesh of k-points may change the gradient by up to a quarter, or by 0.04 × 10²¹ V/m² where it is small."]}, "run_times": {"this_property": ["r²SCAN single point with electric field gradients (10 atoms, 2,646 k-points): 71 s on 4 vCPUs (Intel Xeon).", "r²SCAN single point with electric field gradients on a coarser k-mesh as a check (10 atoms, 1,350 k-points): 43 s on 4 vCPUs (Intel Xeon).", "r²SCAN single point (10 atoms, 576 k-points): 31 s on 4 vCPUs (AMD EPYC).", "Together these used 9.7 vCPU-minutes."]}}